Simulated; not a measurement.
{"formula": "PbGe(PO4)2", "space_group": "C2/c", "property": "infrared spectrum", "method": {"name": "r²SCAN, from the harmonic vibrations at Γ and the Born charges", "program": "dft", "known_error": "In our tests of r²SCAN on 200 measured infrared and Raman lines of 41 crystals, half of the frequencies were within 1.6% and nine in ten within 7%, soft ones worst, but no intensity was compared with a measurement."}, "notes": ["By symmetry, the optical modes are 16Ag + 17Bg, seen in Raman spectra alone; and 18Au + 18Bu, seen in infrared spectra alone.", "Only a few kinds of bond are examined in naming a mode's motion, so it may also stretch others.", "The lines are at their harmonic, transverse frequencies. Stability away from Γ wasn't calculated. Intensities are areas, averaged over directions and for a mole of the formula as it's written. A relative one has the largest as 100, and is null where symmetry forbids the line. Brackets give the direction of the field that is absorbed. Only the main shares of the kinetic energy are given.", "The values leave out spin–orbit coupling.", "The remaining notes are on the crystal's structure and ground state.", "The gap in r²SCAN is typically 20 to 30% too narrow, by our tests.", "With spin–orbit coupling a gap in r²SCAN is usually too narrow, so it needn't be nearer the real one than the gap without."], "caution": "Some of these results are doubtful; see the notes after them.", "structure": {"cell": {"a": 16.518, "b": 5.065, "c": 7.979, "beta": 115.11}, "sites": [["Pb", "4e", 0, 0.673, 0.25], ["Ge", "4c", 0.25, 0.25, 0], ["P", "8f", 0.1494, 0.2395, 0.2649], ["O", "8f", 0.0554, 0.2852, 0.1173], ["O", "8f", 0.1515, 0.0272, 0.8641], ["O", "8f", 0.1694, 0.4643, 0.4105], ["O", "8f", 0.2234, 0.2309, 0.1996]], "relaxed_in": "r²SCAN", "starting_structure": "a calculated one from the Materials Cloud three-dimensional crystals database, as copied in the data set Massive Atomic Diversity"}, "values": {"infrared_active_lines": 36, "strongest_line_cm-1": 956, "its_intensity_km_per_mol": 2262, "total_intensity_km_per_mol": 9897, "highest_polar_longitudinal_frequency_cm-1": 1220, "lines": [{"frequency_cm-1": 33, "symmetry": "Bu (⊥ b)", "relative_intensity": 4, "raman_active": false, "kinetic_energy": "Pb 56%, O 21%"}, {"frequency_cm-1": 56, "symmetry": "Ag", "relative_intensity": null, "raman_active": true, "kinetic_energy": "Pb 98%"}, {"frequency_cm-1": 62, "symmetry": "Bg", "relative_intensity": null, "raman_active": true, "kinetic_energy": "Pb 98%"}, {"frequency_cm-1": 77, "symmetry": "Au (∥ b)", "relative_intensity": 2, "raman_active": false, "kinetic_energy": "Pb 55%, O 19%, Ge 18%"}, {"frequency_cm-1": 85, "symmetry": "Bg", "relative_intensity": null, "raman_active": true, "kinetic_energy": "Pb 94%"}, {"frequency_cm-1": 103, "symmetry": "Bu (⊥ b)", "relative_intensity": 10, "raman_active": false, "kinetic_energy": "Pb 53%, O 31%"}, {"frequency_cm-1": 114, "symmetry": "Bg", "relative_intensity": null, "raman_active": true, "kinetic_energy": "O 77%, P 17%", "motion": "shifts PO₄ groups"}, {"frequency_cm-1": 122, "symmetry": "Bu (⊥ b)", "relative_intensity": 0, "raman_active": false, "kinetic_energy": "Ge 44%, O 41%"}, {"frequency_cm-1": 131, "symmetry": "Au (∥ b)", "relative_intensity": 0, "raman_active": false, "kinetic_energy": "O 58%, Ge 30%"}, {"frequency_cm-1": 134, "symmetry": "Ag", "relative_intensity": null, "raman_active": true, "kinetic_energy": "O 94%", "motion": "turns PO₄ groups"}, {"frequency_cm-1": 148, "symmetry": "Bg", "relative_intensity": null, "raman_active": true, "kinetic_energy": "O 93%", "motion": "turns PO₄ groups"}, {"frequency_cm-1": 171, "symmetry": "Au (∥ b)", "relative_intensity": 2, "raman_active": false, "kinetic_energy": "O 86%", "motion": "turns PO₄ groups"}, {"frequency_cm-1": 181, "symmetry": "Ag", "relative_intensity": null, "raman_active": true, "kinetic_energy": "O 77%, P 23%", "motion": "shifts PO₄ groups"}, {"frequency_cm-1": 194, "symmetry": "Bu (⊥ b)", "relative_intensity": 7, "raman_active": false, "kinetic_energy": "O 88%", "motion": "turns PO₄ groups"}, {"frequency_cm-1": 207, "symmetry": "Bu (⊥ b)", "relative_intensity": 1, "raman_active": false, "kinetic_energy": "O 89%", "motion": "turns PO₄ groups"}, {"frequency_cm-1": 216, "symmetry": "Au (∥ b)", "relative_intensity": 2, "raman_active": false, "kinetic_energy": "O 67%, P 18%"}, {"frequency_cm-1": 218, "symmetry": "Ag", "relative_intensity": null, "raman_active": true, "kinetic_energy": "O 81%, P 19%", "motion": "shifts PO₄ groups"}, {"frequency_cm-1": 221, "symmetry": "Bg", "relative_intensity": null, "raman_active": true, "kinetic_energy": "O 75%, P 24%", "motion": "shifts PO₄ groups"}, {"frequency_cm-1": 238, "symmetry": "Ag", "relative_intensity": null, "raman_active": true, "kinetic_energy": "O 76%, P 23%", "motion": "shifts PO₄ groups"}, {"frequency_cm-1": 249, "symmetry": "Au (∥ b)", "relative_intensity": 0, "raman_active": false, "kinetic_energy": "Ge 63%, O 34%"}, {"frequency_cm-1": 265, "symmetry": "Bg", "relative_intensity": null, "raman_active": true, "kinetic_energy": "O 92%", "motion": "turns PO₄ groups"}, {"frequency_cm-1": 268, "symmetry": "Au (∥ b)", "relative_intensity": 3, "raman_active": false, "kinetic_energy": "O 83%", "motion": "turns PO₄ groups"}, {"frequency_cm-1": 284, "symmetry": "Ag", "relative_intensity": null, "raman_active": true, "kinetic_energy": "O 99%", "motion": "turns PO₄ groups"}, {"frequency_cm-1": 288, "symmetry": "Bg", "relative_intensity": null, "raman_active": true, "kinetic_energy": "O 74%, P 26%", "motion": "shifts PO₄ groups"}, {"frequency_cm-1": 297, "symmetry": "Bu (⊥ b)", "relative_intensity": 2, "raman_active": false, "kinetic_energy": "O 51%, Ge 46%"}, {"frequency_cm-1": 299, "symmetry": "Au (∥ b)", "relative_intensity": 27, "raman_active": false, "kinetic_energy": "O 50%, Ge 46%"}, {"frequency_cm-1": 307, "symmetry": "Bu (⊥ b)", "relative_intensity": 15, "raman_active": false, "kinetic_energy": "Ge 50%, O 44%"}, {"frequency_cm-1": 315, "symmetry": "Bu (⊥ b)", "relative_intensity": 6, "raman_active": false, "kinetic_energy": "O 71%, Ge 19%", "motion": "turns PO₄ groups"}, {"frequency_cm-1": 317, "symmetry": "Au (∥ b)", "relative_intensity": 5, "raman_active": false, "kinetic_energy": "O 48%, Ge 42%"}, {"frequency_cm-1": 340, "symmetry": "Bg", "relative_intensity": null, "raman_active": true, "kinetic_energy": "O 88%"}, {"frequency_cm-1": 384, "symmetry": "Au (∥ b)", "relative_intensity": 2, "raman_active": false, "kinetic_energy": "O 72%"}, {"frequency_cm-1": 386, "symmetry": "Ag", "relative_intensity": null, "raman_active": true, "kinetic_energy": "O 79%, P 21%"}, {"frequency_cm-1": 414, "symmetry": "Bu (⊥ b)", "relative_intensity": 16, "raman_active": false, "kinetic_energy": "Ge 54%, O 41%"}, {"frequency_cm-1": 418, "symmetry": "Ag", "relative_intensity": null, "raman_active": true, "kinetic_energy": "O 96%", "motion": "bends PO₄ groups"}, {"frequency_cm-1": 418, "symmetry": "Bg", "relative_intensity": null, "raman_active": true, "kinetic_energy": "O 95%", "motion": "bends PO₄ groups"}, {"frequency_cm-1": 422, "symmetry": "Bu (⊥ b)", "relative_intensity": 8, "raman_active": false, "kinetic_energy": "O 92%", "motion": "bends PO₄ groups"}, {"frequency_cm-1": 444, "symmetry": "Au (∥ b)", "relative_intensity": 0, "raman_active": false, "kinetic_energy": "O 91%", "motion": "bends PO₄ groups"}, {"frequency_cm-1": 460, "symmetry": "Ag", "relative_intensity": null, "raman_active": true, "kinetic_energy": "O 98%", "motion": "bends PO₄ groups"}, {"frequency_cm-1": 487, "symmetry": "Bg", "relative_intensity": null, "raman_active": true, "kinetic_energy": "O 98%", "motion": "bends PO₄ groups"}, {"frequency_cm-1": 497, "symmetry": "Au (∥ b)", "relative_intensity": 2, "raman_active": false, "kinetic_energy": "O 83%", "motion": "bends PO₄ groups"}, {"frequency_cm-1": 499, "symmetry": "Bu (⊥ b)", "relative_intensity": 3, "raman_active": false, "kinetic_energy": "O 93%", "motion": "bends PO₄ groups"}, {"frequency_cm-1": 535, "symmetry": "Au (∥ b)", "relative_intensity": 0, "raman_active": false, "kinetic_energy": "O 73%, P 21%", "motion": "bends PO₄ groups"}, {"frequency_cm-1": 536, "symmetry": "Ag", "relative_intensity": null, "raman_active": true, "kinetic_energy": "O 67%, P 33%", "motion": "bends PO₄ groups"}, {"frequency_cm-1": 537, "symmetry": "Bu (⊥ b)", "relative_intensity": 10, "raman_active": false, "kinetic_energy": "O 75%, P 25%", "motion": "bends PO₄ groups"}, {"frequency_cm-1": 554, "symmetry": "Bg", "relative_intensity": null, "raman_active": true, "kinetic_energy": "O 72%, P 28%", "motion": "bends PO₄ groups"}, {"frequency_cm-1": 560, "symmetry": "Ag", "relative_intensity": null, "raman_active": true, "kinetic_energy": "O 68%, P 32%", "motion": "bends PO₄ groups"}, {"frequency_cm-1": 578, "symmetry": "Bg", "relative_intensity": null, "raman_active": true, "kinetic_energy": "O 77%, P 23%", "motion": "bends PO₄ groups"}, {"frequency_cm-1": 578, "symmetry": "Au (∥ b)", "relative_intensity": 4, "raman_active": false, "kinetic_energy": "O 62%, P 31%", "motion": "bends PO₄ groups"}, {"frequency_cm-1": 588, "symmetry": "Bu (⊥ b)", "relative_intensity": 2, "raman_active": false, "kinetic_energy": "O 64%, P 28%", "motion": "bends PO₄ groups"}, {"frequency_cm-1": 635, "symmetry": "Bg", "relative_intensity": null, "raman_active": true, "kinetic_energy": "O 65%, P 35%", "motion": "bends PO₄ groups"}, {"frequency_cm-1": 657, "symmetry": "Bu (⊥ b)", "relative_intensity": 20, "raman_active": false, "kinetic_energy": "O 60%, P 33%", "motion": "bends PO₄ groups"}, {"frequency_cm-1": 658, "symmetry": "Ag", "relative_intensity": null, "raman_active": true, "kinetic_energy": "O 81%, P 19%", "motion": "bends PO₄ groups"}, {"frequency_cm-1": 691, "symmetry": "Au (∥ b)", "relative_intensity": 0, "raman_active": false, "kinetic_energy": "O 66%, P 22%", "motion": "bends PO₄ groups"}, {"frequency_cm-1": 927, "symmetry": "Bg", "relative_intensity": null, "raman_active": true, "kinetic_energy": "O 62%, P 38%", "motion": "stretches P–O antisymmetrically"}, {"frequency_cm-1": 931, "symmetry": "Ag", "relative_intensity": null, "raman_active": true, "kinetic_energy": "O 61%, P 39%", "motion": "stretches P–O antisymmetrically"}, {"frequency_cm-1": 956, "symmetry": "Au (∥ b)", "relative_intensity": 100, "raman_active": false, "kinetic_energy": "O 62%, P 37%", "motion": "stretches P–O antisymmetrically"}, {"frequency_cm-1": 960, "symmetry": "Bu (⊥ b)", "relative_intensity": 2, "raman_active": false, "kinetic_energy": "O 63%, P 37%", "motion": "stretches P–O antisymmetrically"}, {"frequency_cm-1": 982, "symmetry": "Ag", "relative_intensity": null, "raman_active": true, "kinetic_energy": "O 75%, P 25%", "motion": "stretches P–O"}, {"frequency_cm-1": 987, "symmetry": "Bu (⊥ b)", "relative_intensity": 33, "raman_active": false, "kinetic_energy": "O 83%, P 16%", "motion": "stretches P–O"}, {"frequency_cm-1": 995, "symmetry": "Bg", "relative_intensity": null, "raman_active": true, "kinetic_energy": "O 98%", "motion": "stretches P–O symmetrically"}, {"frequency_cm-1": 1008, "symmetry": "Au (∥ b)", "relative_intensity": 2, "raman_active": false, "kinetic_energy": "O 92%", "motion": "stretches P–O"}, {"frequency_cm-1": 1047, "symmetry": "Ag", "relative_intensity": null, "raman_active": true, "kinetic_energy": "O 86%", "motion": "stretches P–O"}, {"frequency_cm-1": 1048, "symmetry": "Bu (⊥ b)", "relative_intensity": 54, "raman_active": false, "kinetic_energy": "O 70%, P 30%", "motion": "stretches P–O antisymmetrically"}, {"frequency_cm-1": 1051, "symmetry": "Au (∥ b)", "relative_intensity": 6, "raman_active": false, "kinetic_energy": "O 64%, P 35%", "motion": "stretches P–O antisymmetrically"}, {"frequency_cm-1": 1080, "symmetry": "Bg", "relative_intensity": null, "raman_active": true, "kinetic_energy": "O 57%, P 43%", "motion": "stretches P–O antisymmetrically"}, {"frequency_cm-1": 1124, "symmetry": "Bu (⊥ b)", "relative_intensity": 84, "raman_active": false, "kinetic_energy": "O 69%, P 30%", "motion": "stretches P–O antisymmetrically"}, {"frequency_cm-1": 1136, "symmetry": "Au (∥ b)", "relative_intensity": 2, "raman_active": false, "kinetic_energy": "O 61%, P 39%", "motion": "stretches P–O antisymmetrically"}, {"frequency_cm-1": 1181, "symmetry": "Ag", "relative_intensity": null, "raman_active": true, "kinetic_energy": "O 60%, P 40%", "motion": "stretches P–O antisymmetrically"}, {"frequency_cm-1": 1189, "symmetry": "Bg", "relative_intensity": null, "raman_active": true, "kinetic_energy": "O 70%, P 30%", "motion": "stretches P–O antisymmetrically"}]}, "ground_state": {"method": "r²SCAN", "program": "dft", "energy_above_hull_meV_per_atom": 0, "magnetic_order": "none"}, "notes_on_the_results": {"notes": ["The second strongest line, at 1124 cm⁻¹, is 84% as strong as the strongest, so a small error could make them change places.", "The Born charges, as means over directions and each element's atoms, are 3.28 for Pb, 4.43 for Ge, 3.75 for P and −1.90 for O. A line's dipole needn't follow from the mean Born charges, since their principal values run from −3.11 to −1.00 for O."]}, "run_times": {"this_property": ["r²SCAN DFPT Γ-point phonons, permittivity and Born charges with their ground state (24 atoms, 36 k-points, further k-points of its own for the field's response): 2.0 min on 16 vCPUs (Intel Xeon)."]}}